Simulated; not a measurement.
{"formula": "CoTiO3", "space_group": "R-3", "property": "the electronic and static permittivities, Born charges and optical vibrations at Γ", "method": {"name": "the dielectric response, starting from the crystal as relaxed in r²SCAN0", "program": "our DFT code", "run_in": "r²SCAN, with HSE06's ε∞", "as_run": ["A magnet's response isn't set up here in r²SCAN0, so the crystal was relaxed again in r²SCAN. Its cell is then 0.4% larger, and its gap on the k-mesh is 1.31 eV."], "in_general": "Perturbation theory gives the electronic permittivity and, except in most magnets, the Born charges. Where it can't take the ground state's functional, another stands in. Harmonic vibrations give the ions' part. Against measurements, r²SCAN's electronic permittivity was typically 5% off (HSE06's 2%), at worst 31% high or 66% low, and the top frequency 3%. Across 120 crystals, r²SCAN's static permittivity was typically 4% off below 20, and 21% above. Our DFT code gives the electrons' response and force constants. A repeat uses VASP. Our own scripts take slopes where runs give only forces or Berry phases, impose symmetry and sum rules, find the modes, and apply Gonze and Lee's formulas.", "caveats": ["Our DFT code calculated the vibrations at Γ and the Born charges in r²SCAN, from the forces and the Berry phases with atoms moved, for the relaxed crystal, in its magnetic order. Perturbation theory here doesn't take that functional with spin, so the electronic permittivity is HSE06's, on the same structure. In our tests HSE06's electronic permittivity was 5% below the measured one in MnO, and 7 to 25% below PBEsol+U's in four oxides."]}, "notes": ["A magnet's response isn't set up here in r²SCAN0, so the crystal was relaxed again in r²SCAN. Its cell is then 0.4% larger, and its gap on the k-mesh is 1.31 eV.", "Our DFT code calculated the vibrations at Γ and the Born charges in r²SCAN, from the forces and the Berry phases with atoms moved, for the relaxed crystal, in its magnetic order. Perturbation theory here doesn't take that functional with spin, so the electronic permittivity is HSE06's, on the same structure. In our tests HSE06's electronic permittivity was 5% below the measured one in MnO, and 7 to 25% below PBEsol+U's in four oxides."], "structure": {"cell": {"a": 5.042, "c": 13.828}, "sites": [["Co", "6c", 0, 0, 0.1434], ["Ti", "6c", 0, 0, 0.3546], ["O", "18f", 0.0174, 0.3727, 0.9211]], "relaxed_in": "r²SCAN0", "starting_structure": "a measured one from the Crystallography Open Database"}, "values": {"electronic_permittivity": "5.25 (in HSE06, on the structure from r²SCAN)", "static_permittivity": 20.7, "refractive_index": "2.291 (in HSE06, on the structure from r²SCAN)", "birefringence": "0.175 (in HSE06, on the structure from r²SCAN)", "lowest_optical_vibration_at_Γ_in_cm⁻¹": "167 (in r²SCAN)", "highest_vibration_at_Γ_without_the_longitudinal_shift_in_cm⁻¹": "678 (in r²SCAN)", "highest_vibration_at_Γ_with_the_longitudinal_shift_in_cm⁻¹": 776}, "notes_on_the_results": {"notes": ["Electronic permittivity ε∞, with the ions held: 5.51 in the plane of a and b and 4.72 along c, with a mean of 5.25. Well below the gap and above the vibrations, the mean gives a refractive index of 2.291, and the birefringence is 0.175, with the lower index for a field along c.", "Born charges in e, as means over directions: Co +2.35 (principal values +2.19, +2.19 and +2.67), Ti +5.26 (principal values +3.85, +5.97 and +5.97), O −2.54 (principal values −3.68, −2.53 and −1.41).", "Static permittivity, with the ions free and the cell held: 22.9 in the plane of a and b and 16.3 along c, with a mean of 20.7. Of the 15.5 that the ions add to the mean, 6.05 comes from the vibration at 298 cm⁻¹ (kinetic energy 74% O and 16% Co), 2.67 from that at 240 cm⁻¹ (52% Co and 46% O) and 2.18 from that at 509 cm⁻¹ (87% O and 12% Ti). The lowest vibration that adds 0.1 or more is at 230 cm⁻¹ (44% Co, 42% Ti and 15% O), and adds 1.25. The polar vibrations' mean frequency, weighted by what each adds and taken over inverse squares, is 307 cm⁻¹.", "Optical vibrations at Γ, without the longitudinal shift, run from 167 to 678 cm⁻¹, and number 27. The lowest one's kinetic energy is 88% Co and 11% Ti, and the highest one's 99% O. With the field that a long polar wave brings, the highest frequency in any direction is 776 cm⁻¹, and that vibration's kinetic energy is 68% O and 30% Ti.", "For comparison, the crystal was relaxed again and calculated wholly in PBEsol, with a U of 3.32 eV on Co. Its volume there is 0.2% smaller. That gives a mean electronic permittivity of 6.60 and a static one of 22.8, with the lowest vibration at 166 cm⁻¹."]}, "run_times": {"this_calculation": ["Our DFT code, r²SCAN single point (20 atoms, 49 k-points, spin-polarised): 21 s on 4 vCPUs (Intel Xeon).", "Our DFT code, r²SCAN single point (20 atoms, 242 k-points, spin-polarised): 23 s on 16 vCPUs (AMD EPYC).", "Our DFT code, r²SCAN relaxation (20 atoms, 49 k-points, spin-polarised, 6 steps): 39 s on 16 vCPUs (Intel Xeon).", "Our DFT code, r²SCAN single point with band energies, 2 runs (20 atoms, 242 k-points, spin-polarised): 32 s (bands at 18 k-points) and 37 s (bands at 47 k-points) on 16 vCPUs (Intel Xeon).", "Our DFT code, r²SCAN finite-difference Γ-point phonons with their ground state (20 atoms, 108 k-points, spin-polarised): 12 min on 16 vCPUs (AMD EPYC).", "Our DFT code, r²SCAN single point with Berry-phase polarisation, 11 runs (20 atoms, 8×8×8 k-mesh, spin-polarised): 2.5 to 15 min each on 16 vCPUs, summing to 92 min.", "Our DFT code, HSE06 single point (20 atoms, 49 k-points, spin-polarised): 3.7 min on 16 vCPUs (Intel Xeon).", "Our DFT code, HSE06 DFPT permittivity and Born charges with their ground state (20 atoms, 49 k-points, spin-polarised): 11 min on 32 vCPUs (AMD EPYC).", "Our DFT code, PBEsol+U single point, 4 runs (20 atoms, spin-polarised): from 4 s (32 k-points, light settings) to 8 s (49 k-points) on 4 vCPUs (AMD EPYC), summing to 22 s.", "Our DFT code, PBEsol+U single point (20 atoms, 242 k-points, spin-polarised): 8 s on 16 vCPUs (AMD EPYC).", "Our DFT code, PBEsol+U search for the lowest filling of the orbitals, 2 runs (20 atoms, 16 k-points, spin-polarised, light settings): 2 to 21 s each on 4 vCPUs (AMD EPYC).", "Our DFT code, PBEsol+U relaxation (20 atoms, 49 k-points, spin-polarised, 4 steps): 28 s on 16 vCPUs (AMD EPYC).", "Our DFT code, PBEsol+U single point with band energies, 2 runs (20 atoms, 242 k-points, spin-polarised): 16 s (bands at 29 k-points) and 31 s (bands at 48 k-points) on 16 vCPUs.", "Our DFT code, PBEsol+U DFPT Γ-point phonons, permittivity and Born charges with their ground state (20 atoms, 81 k-points, 200-point k-mesh for the field's response in a reduced basis, spin-polarised): 23 min on 16 vCPUs (Intel Xeon).", "Together these used 42 vCPU-hours."]}}